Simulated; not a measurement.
{"formula": "Zr3NiPtAuZn3", "space_group": "P-6", "property": "relaxed structure and formation energy", "method": {"name": "r²SCAN", "program": "dft", "known_error": "On alloys and other crystals with few anions or none in our tests, it missed measured formation enthalpies by 0.05 eV per atom and volumes by 1.5% on average. Its competing phases and elements may have used any of our builds. Put on one zero, their energies agreed within 0.13 meV per atom in nine of ten, but about one magnetic run in fifty ended in another state."}, "notes": ["A learned potential took the relaxation's first steps, and DFT finished it. No distortion of lower symmetry was looked for, except any that an order of spins or orbitals brings, so the crystal may be unstable against one.", "The values with spin–orbit coupling rest on a further run, with no atom moved. All the others leave it out.", "The hull is built from a list of measured and predicted phases of these elements, in the same method. Most of those were relaxed by a learned potential and then loosely by DFT, which in a few left the potential's cell as it was.", "In our tests the cohesive energies of 22 transition metals missed by 0.4 eV per atom on average, and a compound carries its elements' errors in proportion.", "The states at the Fermi level are averaged over about 0.1 eV.", "Our list of phases has no other structure of this formula, so none was compared."], "structure": {"cell": {"a": 7.137, "c": 3.463}, "sites": [["Zr", "3j", 0.0688, 0.3233, 0], ["Ni", "1b", 0, 0, 0.5], ["Pt", "1d", "1/3", "2/3", 0.5], ["Au", "1e", "2/3", "1/3", 0], ["Zn", "3k", 0.3877, 0.3244, 0.5]], "relaxed_in": "r²SCAN", "before_relaxation": {"source": "a calculated one from the Open Quantum Materials Database", "space_group": "P-6", "cell": {"a": 7.204, "c": 3.465}, "sites": [["Zr", "3j", 0.0669, 0.3232, 0], ["Ni", "1b", 0, 0, 0.5], ["Pt", "1d", "1/3", "2/3", 0.5], ["Au", "1e", "2/3", "1/3", 0], ["Zn", "3k", 0.3876, 0.3267, 0.5]]}}, "values": {"formation_energy_eV_per_atom": -0.641, "energy_above_hull_meV_per_atom": 0, "cohesive_energy_eV_per_atom": 4.56, "band_gap_eV": 0.0, "states_at_fermi_level_per_eV_per_atom": 0.57, "unenhanced_sommerfeld_coefficient_mJ_per_K2_per_mol_of_atoms": 1.35, "density_g_per_cm3": 10.01, "volume_Å3_per_atom": 16.97, "magnetic_order": "none", "formation_energy_with_spin_orbit_eV_per_atom": -0.65, "band_gap_with_spin_orbit_eV": 0.0, "states_at_fermi_level_with_spin_orbit_per_eV_per_atom": 0.57, "dimensions_of_bonding": 3, "is_polar": false, "nearest_neighbours_Å": {"Ni–Zn": 2.57, "Au–Zn": 2.61, "Pt–Zn": 2.66, "Zr–Ni": 2.73}, "neighbours": {"Zr": "2 Ni at 2.73 Å, 2 Pt at 2.82 Å, 6 Zn (2 at 2.86, 2 at 3.02 and 2 at 3.18 Å), 1 Au at 2.91 Å and 2 Zr at 3.46 Å", "Ni": "3 Zn at 2.57 Å and 6 Zr at 2.73 Å", "Pt": "3 Zn at 2.66 Å and 6 Zr at 2.82 Å", "Au": "6 Zn at 2.61 Å and 3 Zr at 2.91 Å", "Zn": "1 Ni at 2.57 Å, 2 Au at 2.61 Å, 1 Pt at 2.66 Å and 6 Zr (2 at 2.86, 2 at 3.02 and 2 at 3.18 Å)"}, "shortest_distances_of_other_pairs_Å": {"Zn–Zn": 3.39, "Ni–Ni": 3.46, "Pt–Pt": 3.46, "Au–Au": 3.46}, "lowest_mixture_of_other_formulas": [{"formula": "Zr3Ni2AuZn3", "space_group": "P-62m", "share_of_atoms": 0.5, "formation_energy_eV_per_atom": -0.477, "structure_is_from": "OQMD"}, {"formula": "Zr3Pt2AuZn3", "space_group": "P-62m", "share_of_atoms": 0.5, "formation_energy_eV_per_atom": -0.802, "structure_is_from": "OQMD"}], "energy_above_that_mixture_meV_per_atom": -2}, "notes_on_the_results": {"notes": ["The formation energy is relative to ω-Zr (lower in r²SCAN than its usual form), ferromagnetic fcc Ni, fcc Pt, fcc Au and hcp Zn.", "No lower state came from starting with parallel spins."]}, "run_times": {"relaxation_and_ground_state": ["The learned potential PET-OMat, first guess at the structure, which DFT may not use (9 atoms): 8 s on 4 vCPUs (AMD EPYC).", "r²SCAN single point, 5 runs (9 atoms): from 9 s (250 k-points, light settings) to 19 s (112 k-points, spin-polarised) on 4 vCPUs (AMD EPYC), summing to 77 s.", "r²SCAN relaxation (9 atoms, 297 k-points, 4 steps): 9 s on 16 vCPUs (AMD EPYC).", "r²SCAN single point with band energies (9 atoms, 396 k-points, bands at 176 k-points): 14 s on 16 vCPUs (AMD EPYC).", "r²SCAN single point with density of states (9 atoms, 144 k-points, 1,152-point k-mesh for the density of states): 17 s on 4 vCPUs (AMD EPYC).", "r²SCAN+SOC single point with density of states (9 atoms, 144 k-points, 1,152-point k-mesh for the density of states): 31 s on 16 vCPUs (AMD EPYC).", "Together these used 21 vCPU-minutes."]}}